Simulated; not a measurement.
{"material": "amorphous Sb₂₅Ge₁₇Si₁₀S₄₈", "family": "chalcogenide glasses", "design": {"Ge": 17, "As": 0, "Sb": 25, "Si": 10, "Ga": 0, "chalcogens": {"S": 100}}, "nominal_atomic_percent": {"Sb": 25, "Ge": 17, "Si": 10, "S": 48.0}, "method": "A learned potential (a NEP fitted to r²SCAN-D3) cooled 16 melts of about 400 atoms from 1400 K at 0.5 K/ps in LAMMPS. The melts were cooled under 0.1 GPa, which was then released. The densities and neighbours are the potential's, at 300 K, over the 16 that stayed amorphous. The mean coordination counts an atom's neighbours, which lie within 1.18 times the sum of the covalent radii. The neighbours are counted in the same way. The rest are means over small cells, which the potential quenched faster. r²SCAN-D3 in the DFT code relaxed the atoms without spin, in a cell whose volume the potential had set, and HSE06 was run on the result. A gap lies between a cell's highest filled and lowest empty levels at Γ. The gap without tail states leaves about four orbitals per hundred atoms out of each band. The formation energy is from the elements' crystals, with no correction. The quench is many orders of magnitude faster than any real melt's, and the glass has no hydrogen or pores, so a deposited film may be denser or lighter. This composition may crystallise or unmix when it is really melted. In tests r²SCAN-D3 lowered the potential's resting cells by 20 to 75 meV/atom, so the potential's structures are approximate.", "check_against_measurements": {"summary": "This method's density was compared with 44 bulk chalcogenide glasses. It was 5% low on average and 12% low at worst, and a change between any two was off by 4.4% (root mean square). Between like glasses of one series it did no better than keeping the volume of an atom constant. The error follows the composition, for a reason that is unchecked. Ge–As–Se glasses with at most 25% Ge and at least 60% Se were 6 to 10% too light and GeS₂ 12%, while selenides with 33 to 40% Ge were within 2%, glasses with Ga within about 3%, and tellurides 0 to 5% too light. The number density is the same quantity over the known mean mass, so it has the same errors. No deposited film was compared, and nor was any gap, formation energy or coordination number.", "properties": {"density": {"bar": "met", "least_change_taken_as_resolved": "13%"}, "number density": {"bar": "met", "least_change_taken_as_resolved": "13%"}}}, "density_g_per_cm3": {"mean": 3.605, "standard_error": 0.013}, "atoms_per_nm3": {"mean": 35.596, "standard_error": 0.129}, "mean_coordination": {"mean": 2.831, "standard_error": 0.005}, "formation_energy_ev_per_atom": {"mean": -0.267, "standard_error": 0.005}, "r2scan_gap_ev": {"mean": 0.939, "standard_error": 0.088}, "r2scan_gap_without_tail_states_ev": {"mean": 1.652, "standard_error": 0.026}, "hse06_gap_ev": {"mean": 1.264, "standard_error": 0.091}, "hse06_gap_without_tail_states_ev": {"mean": 2.036, "standard_error": 0.027}, "each_glass_density_g_per_cm3": [3.59, 3.581, 3.641, 3.621, 3.572, 3.558, 3.699, 3.694, 3.583, 3.587, 3.618, 3.668, 3.522, 3.535, 3.634, 3.573], "neighbours": {"Ge": {"Ge": {"number": 0.59, "distance_angstrom": 2.527}, "Sb": {"number": 0.893, "distance_angstrom": 2.735}, "Si": {"number": 0.003, "distance_angstrom": 2.704}, "S": {"number": 2.232, "distance_angstrom": 2.312}}, "Sb": {"Ge": {"number": 0.608, "distance_angstrom": 2.735}, "Sb": {"number": 1.771, "distance_angstrom": 2.942}, "S": {"number": 0.845, "distance_angstrom": 2.509}}, "Si": {"Ge": {"number": 0.005, "distance_angstrom": 2.704}, "Si": {"number": 0.016, "distance_angstrom": 2.587}, "S": {"number": 4.0, "distance_angstrom": 2.136}}, "S": {"Ge": {"number": 0.79, "distance_angstrom": 2.312}, "Sb": {"number": 0.44, "distance_angstrom": 2.509}, "Si": {"number": 0.833, "distance_angstrom": 2.136}}}, "small_cells": {"asked": 6, "relaxed": 6, "with_hse06": 6, "whose_relaxation_ended_early": 0, "with_crystalline_order": 0}, "run_times": ["a learned potential's quench at 0.5 K/ps in LAMMPS, 4 melts to a run, 4 runs (400 atoms): 6,809 to 6,998 s each on 4 vCPUs (AMD EPYC).", "a learned potential's quench of 6 small cells in LAMMPS (81 atoms): 297 s on 4 vCPUs (AMD EPYC).", "r²SCAN-D3 relaxation, 6 runs (79 to 81 atoms): 72 to 194 s each on 16 vCPUs (AMD EPYC, Intel Xeon).", "r²SCAN-D3 single point, 6 runs (79 to 81 atoms): 8 to 26 s each on 16 vCPUs (AMD EPYC, Intel Xeon).", "HSE06 single point, 6 runs (79 to 81 atoms): 23 to 56 s each on 16 vCPUs (AMD EPYC, Intel Xeon)."]}